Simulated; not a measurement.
{"formula": "KAuNpS3", "space_group": "Cmcm", "property": "effective masses", "method": {"name": "r²SCAN+rVV10 without spin–orbit coupling or phonons, as the bare bands' conductivity masses, averaged over each edge's carriers at 300 K", "program": "The DFT code and BoltzTraP2 26.3.1"}, "notes": ["A carrier's mass is the harmonic mean over directions.", "The distance to the next band is the least at one k-point, among the states within 0.1 eV of the edge.", "The moments are held in their order, which a real crystal may have lost at 300 K. Another order, even of nearly the same energy, can halve or double a heavy mass.", "Values are capped at 50 mₑ. A heavier mass is only rough, and the interpolation's noise can make it far too light.", "In reality an actinide's 5f bands are much changed by spin–orbit coupling and by correlation, which are left out, so the figures for any edge that is made of them are only a rough guide.", "The remaining notes are on the crystal's structure and ground state.", "A partly filled 5f shell has several states in r²SCAN, and a calculation can end in one that is up to 0.1 eV per atom above the lowest, with another gap and another ranking of the magnetic orders.", "The ground state's moments on neptunium are the spins alone, without the orbital moments that spin–orbit coupling brings. The real moments on neptunium, and their order, may be quite different, or they may vanish.", "r²SCAN puts the filled 5f levels of neptunium too high and the empty ones too low, so the real gap may be much wider than r²SCAN's.", "With spin–orbit coupling a gap in r²SCAN+rVV10 is usually too narrow, so it needn't be nearer the real one than the gap without.", "r²SCAN+rVV10 can choose the wrong magnetic order, or give one to a crystal that really has none."], "caution": "Some of these results are doubtful; see the notes after them.", "structure": {"cell": {"a": 4.056, "b": 13.873, "c": 10.331}, "sites": [["K", "4c", 0, 0.2606, 0.25], ["Au", "4c", 0, 0.5576, 0.25], ["Np", "4a", 0, 0, 0], ["S", "4c", 0, 0.9377, 0.25], ["S", "8f", 0, 0.3706, 0.5386]], "relaxed_in": "r²SCAN+rVV10", "starting_structure": "a calculated one from the Alexandria database"}, "values": {"electron_mass_mₑ": 4.6, "electron_masses_by_direction_mₑ": {"along a": 2.0, "along c": 6.7, "along b": "over 50"}, "electron_density_of_states_mass_mₑ": 7.2, "effective_density_of_conduction_states_at_300_K_per_cm3": 4.8e+20, "distance_to_the_next_conduction_band_of_its_spin_eV": 0.0, "hole_mass_mₑ": 3.5, "hole_masses_by_direction_mₑ": {"along a": 2.4, "along c": 2.4, "along b": "over 50"}, "hole_density_of_states_mass_mₑ": 5.3, "effective_density_of_valence_states_at_300_K_per_cm3": 3e+20, "distance_to_the_next_valence_band_of_its_spin_eV": 0.0}, "ground_state": {"method": "r²SCAN+rVV10", "program": "dft", "energy_above_hull_meV_per_atom": 0, "magnetic_order": "antiferromagnetic"}, "notes_on_the_results": {"notes": ["Electrons: 1.96 mₑ along a, 6.74 along c and 2200 along b, with a harmonic mean of 4.55. Their density-of-states mass, with all bands and valleys, is 7.18 mₑ. Two bands of one spin meet at the edge, to within 5 meV.", "Holes: 2.36 mₑ along a, 2.40 along c and 88 along b, with a harmonic mean of 3.52. Their density-of-states mass, with all bands and valleys, is 5.26 mₑ. At the edge's own wavevector, the next band of its spin lies 0.05 eV lower. Among the states within 0.1 eV of the edge, that vertical distance falls to zero.", "The gap of these bands, 0.93 eV, is well under HSE06's, 2.00, so their edges may be other states than the real ones, or have other shapes.", "The magnetic cell is twice as large as the crystal's primitive cell. That folds the bands, so the next band can be the same one, brought from another wavevector."], "on_the_method": {"known_error": "We have no test on magnets or on bands as narrow as its electrons' and holes', whose masses depend strongly on the functional, and whose real carriers often hop as small polarons."}}, "run_times": {"this_property": ["r²SCAN+rVV10 single point with band energies, 9 runs (24 atoms, 72 k-points, spin-polarised): from 5.5 min (bands at 27 k-points) to 13 min (bands at 246 k-points) on 16 vCPUs (Intel Xeon), summing to 74 min.", "BoltzTraP2, band interpolation and Boltzmann transport (24 atoms, 28 bands, 556 irreducible k-points): 11 s on 4 vCPUs (Intel Xeon).", "Together these used 20 vCPU-hours."]}}